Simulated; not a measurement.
{"material": "amorphous La₀.₈Y₀.₂O₁.₀₉N₀.₂₇ on monolayer MoSe₂", "family": "amorphous insulators on monolayer channels", "design": {"channel": "MoSe2", "host": "La", "guest": "Y", "share": 0.2, "nitrogen": 0.2}, "what": "one periodic stack of amorphous La₀.₈Y₀.₂O₁.₀₉N₀.₂₇ and monolayer MoSe₂, with two interfaces", "formula": "La36Mo12Y9H8N13O52Se24", "method": "A stack is periodic, with one perfect trigonal prismatic sheet of 12 formula units between the two faces of a film of the insulator. The film was melted and quenched alone by the learned potential PET-MAD, with every mass set to 25 u, and four hydrogens on each face, which extra anions balance (two H₂O in an oxide). Restraints kept it within 21 Å, the anions apart, and each hydrogen on an anion near its face. That potential, with D3's dispersion, laid the sheet on the film and set the stack's height. Then r²SCAN+rVV10 relaxed its atoms for up to about eight steps at Γ, and r²SCAN at one other k-point lined up the sheet and the film's middle by the potentials at their atoms. The insulator's edges are medians over 6 cells of the glass alone, which PET-MAD quenched and r²SCAN relaxed. They are from PBE0 with 1/ε∞ of exact exchange, in one snapshot of PET-MAD's zero-point and 300 K vibrations. The sheet is cut from the 2H crystal, as r²SCAN+rVV10 relaxes that. Its edges are the free sheet's in HSE06, each moved as spin–orbit coupling moves r²SCAN's. The code is our DFT code, but for the crystal, the spin–orbit shifts and the glass's ε∞, which are VASP's.", "check_against_measurements": {"summary": "This method failed its check, against 20 barriers for holes by photoemission on MoS₂ and WS₂ of one or more layers. A change of insulator was 1.31 eV off (root mean square), where 0.5 was allowed and predicting no change gives 1.28. The values were 1.0 eV off, and the worst, one each of TiO₂ and ZnO, 2.5 eV. Three changes of channel on silica were 0.95 eV off, against 0.57. Six conduction edges by internal photoemission were from 0.4 eV too low to 1.4 eV too high. These figures are from before hydrogen was tethered to the anions in the melt. The channel's gap, which the barrier for electrons subtracts, is unchecked, as are the density, the permittivity and the bonds.", "properties": {}}, "caveats": ["The barriers rest on the dipoles of the film's faces, which the potential and the assumed amount of hydrogen set, and the standard errors leave that out. The potential feels no long-range field, and nothing keeps a film unpolarised. So a stack's barriers are for the film's middle, between faces whose own can differ by 2 eV. An insulator that is grown on a sheet may meet it quite differently, and its screening of the sheet's gap isn't included.", "A stack has a gap if r²SCAN gives it over 0.3 eV at its one k-point. The others are averaged in, and the mean is unsound if they are the majority.", "By our own rule, a cell is partly crystallised if its cations' strongest Bragg peak is over half a perfect crystal's. Glassy ones have 0.15 to 0.4 of it, and some lie between.", "The hybrid's gaps of these glasses can miss those of real films by about 2 eV either way. Silica's is 9.9 eV against a measured 8.9 (Afanas'ev and Stesmans, 2000).", "The quick quench leaves defects in some films, such as molecules of water, or silicon with under four anions."], "this_stack": {"electron_barrier_ev": null, "hole_barrier_ev": null, "r2scan_gap_at_one_k_point_ev": 0.138}, "mean_of_all_stacks": {"electron_barrier_ev": null, "hole_barrier_ev": null, "percent_with_a_gap": 6.25}, "partly_crystallised": false, "strongest_bragg_peak_of_the_cations": 0.476, "closest_pair_across_without_hydrogen": {"atoms": "Se–N", "angstrom": 2.95}, "hydrogens_on_no_anion": 0, "oxygens_with_two_or_more_hydrogens": 0, "quench_ps": 15.9, "structure_from_learned_potential": {"lattice_angstrom": [[11.46, 0.0, 0.0], [-5.73, 9.924, 0.0], [0.0, 0.0, 26.394]], "sites_fractional": [["Mo", 0.1542, 0.6377, 0.0551], ["Se", 0.82, 0.3014, 0.9922], ["Se", 0.82, 0.303, 0.1176], ["Mo", 0.3217, 0.9697, 0.0546], ["Se", 0.987, 0.6356, 0.9913], ["Se", 0.9857, 0.6347, 0.117], ["Mo", 0.1535, 0.1355, 0.0551], ["Se", 0.8192, 0.8022, 0.9914], ["Se", 0.8176, 0.7983, 0.1162], ["Mo", 0.3214, 0.4708, 0.0549], ["Se", 0.985, 0.1329, 0.9936], ["Se", 0.9868, 0.1361, 0.1175], ["Mo", 0.4884, 0.8017, 0.0543], ["Se", 0.1542, 0.4736, 0.9939], ["Se", 0.1538, 0.47, 0.1176], ["Mo", 0.489, 0.3019, 0.0554], ["Se", 0.154, 0.9697, 0.9918], ["Se", 0.1531, 0.9685, 0.1168], ["Mo", 0.6517, 0.6332, 0.0537], ["Se", 0.3232, 0.3015, 0.994], ["Se", 0.3204, 0.3032, 0.1169], ["Mo", 0.8187, 0.9673, 0.0552], ["Se", 0.4868, 0.6353, 0.9906], ["Se", 0.4882, 0.6355, 0.1173], ["Mo", 0.6534, 0.1358, 0.0552], ["Se", 0.3215, 0.8031, 0.9917], ["Se", 0.3223, 0.8023, 0.1166], ["Mo", 0.8192, 0.468, 0.0544], ["Se", 0.4877, 0.1356, 0.992], ["Se", 0.4868, 0.135, 0.1181], ["Mo", 0.986, 0.8015, 0.0541], ["Se", 0.6529, 0.4669, 0.9914], ["Se", 0.6539, 0.4694, 0.1174], ["Mo", 0.9867, 0.3032, 0.0551], ["Se", 0.6541, 0.9697, 0.9919], ["Se", 0.6534, 0.9687, 0.1177], ["O", 0.8232, 0.8108, 0.751], ["O", 0.4432, 0.6344, 0.8325], ["La", 0.1337, 0.6172, 0.7119], ["O", 0.3619, 0.713, 0.475], ["La", 0.8003, 0.3129, 0.4364], ["La", 0.7596, 0.2832, 0.6965], ["La", 0.9973, 0.7011, 0.8264], ["N", 0.4635, 0.2988, 0.3373], ["O", 0.9248, 0.9326, 0.222], ["O", 0.8925, 0.1648, 0.4252], ["N", 0.4232, 0.9328, 0.3335], ["N", 0.2946, 0.0153, 0.6545], ["La", 0.6836, 0.7616, 0.8219], ["Y", 0.3507, 0.7282, 0.5698], ["N", 0.0869, 0.6624, 0.29], ["La", 0.423, 0.5767, 0.6766], ["O", 0.4583, 0.9429, 0.5811], ["O", 0.8243, 0.5437, 0.3844], ["O", 0.9972, 0.0514, 0.6724], ["La", 0.4969, 0.6953, 0.373], ["O", 0.1001, 0.2392, 0.8048], ["La", 0.4121, 0.9346, 0.4268], ["N", 0.9173, 0.8599, 0.4078], ["N", 0.4332, 0.5771, 0.5704], ["N", 0.8149, 0.9823, 0.8611], ["O", 0.587, 0.1711, 0.4063], ["O", 0.9028, 0.7803, 0.5261], ["Y", 0.4201, 0.5507, 0.4823], ["La", 0.0351, 0.7995, 0.233], ["La", 0.7863, 0.6371, 0.6933], ["N", 0.1058, 0.9431, 0.3093], ["La", 0.6846, 0.0813, 0.5726], ["O", 0.3013, 0.5883, 0.3182], ["O", 0.8548, 0.1798, 0.7447], ["Y", 0.3911, 0.7965, 0.8081], ["O", 0.1272, 0.0862, 0.5433], ["La", 0.9465, 0.9518, 0.5903], ["Y", 0.6561, 0.7016, 0.5745], ["O", 0.6932, 0.2266, 0.5126], ["La", 0.296, 0.0112, 0.5672], ["O", 0.6053, 0.922, 0.4076], ["O", 0.4649, 0.9869, 0.8432], ["O", 0.1689, 0.1421, 0.4144], ["La", 0.7114, 0.7876, 0.2593], ["O", 0.1503, 0.79, 0.4216], ["La", 0.3365, 0.0786, 0.2968], ["N", 0.3213, 0.7068, 0.6554], ["O", 0.2894, 0.915, 0.2258], ["La", 0.1086, 0.2489, 0.721], ["Y", 0.1223, 0.3079, 0.4198], ["La", 0.0989, 0.9502, 0.4642], ["O", 0.7949, 0.3126, 0.317], ["La", 0.3393, 0.3988, 0.3072], ["O", 0.6169, 0.7017, 0.4501], ["N", 0.1437, 0.31, 0.9025], ["O", 0.1733, 0.7431, 0.5467], ["Y", 0.0127, 0.7459, 0.3545], ["La", 0.0635, 0.0875, 0.8618], ["O", 0.5063, 0.8, 0.2355], ["O", 0.2282, 0.4856, 0.7378], ["La", 0.4239, 0.264, 0.4229], ["Y", 0.3495, 0.0615, 0.8005], ["O", 0.7789, 0.9524, 0.3182], ["La", 0.6205, 0.3584, 0.5539], ["O", 0.6842, 0.0662, 0.6589], ["O", 0.3973, 0.2494, 0.5794], ["La", 0.1243, 0.606, 0.4677], ["N", 0.5977, 0.891, 0.771], ["O", 0.1229, 0.933, 0.823], ["La", 0.694, 0.0923, 0.8154], ["La", 0.443, 0.9404, 0.6794], ["O", 0.5567, 0.4851, 0.7213], ["La", 0.767, 0.9518, 0.7055], ["O", 0.3339, 0.2494, 0.2408], ["O", 0.8322, 0.6751, 0.2756], ["La", 0.6664, 0.076, 0.3374], ["Y", 0.997, 0.0344, 0.3459], ["O", 0.279, 0.3479, 0.6554], ["O", 0.9743, 0.7938, 0.6399], ["O", 0.3644, 0.2312, 0.8531], ["La", 0.034, 0.444, 0.316], ["O", 0.7548, 0.5849, 0.8266], ["O", 0.3413, 0.0592, 0.4744], ["La", 0.5624, 0.4013, 0.7997], ["La", 0.4242, 0.2494, 0.6748], ["O", 0.889, 0.5147, 0.4991], ["La", 0.2207, 0.4652, 0.8306], ["O", 0.5699, 0.603, 0.3144], ["O", 0.3556, 0.4533, 0.4048], ["O", 0.1576, 0.6282, 0.8161], ["O", 0.0401, 0.4496, 0.403], ["O", 0.6159, 0.2559, 0.6316], ["O", 0.5528, 0.4423, 0.483], ["O", 0.725, 0.5604, 0.5997], ["O", 0.2959, 0.8722, 0.7516], ["O", 0.2627, 0.1549, 0.7424], ["O", 0.6666, 0.7437, 0.6544], ["La", 0.1094, 0.931, 0.7108], ["N", 0.5745, 0.2247, 0.7614], ["La", 0.2461, 0.3212, 0.5696], ["O", 0.1921, 0.4104, 0.4956], ["La", 0.6942, 0.4571, 0.3135], ["O", 0.9338, 0.4977, 0.6622], ["La", 0.9558, 0.6293, 0.5818], ["La", 0.776, 0.941, 0.4563], ["O", 0.9917, 0.6955, 0.7434], ["N", 0.7498, 0.9261, 0.5496], ["O", 0.1038, 0.2715, 0.3327], ["La", 0.7802, 0.6333, 0.4549], ["Y", 0.3158, 0.7648, 0.2796], ["H", 0.9541, 0.014, 0.2027], ["H", 0.2994, 0.237, 0.2068], ["H", 0.5196, 0.8445, 0.2032], ["H", 0.3342, 0.9424, 0.1934], ["H", 0.062, 0.3062, 0.9196], ["H", 0.2141, 0.3431, 0.9304], ["H", 0.7901, 0.9725, 0.8989], ["H", 0.3875, 0.2337, 0.8885]]}, "structure_after_r2scan": {"lattice_angstrom": [[11.46, 0.0, 0.0], [-5.73, 9.924, 0.0], [0.0, 0.0, 26.394]], "sites_fractional": [["Mo", 0.1039, 0.616, 0.0568], ["Se", 0.7717, 0.2804, 0.9925], ["Se", 0.77, 0.2793, 0.1187], ["Mo", 0.2723, 0.9468, 0.055], ["Se", 0.9376, 0.614, 0.9929], ["Se", 0.9357, 0.6132, 0.1191], ["Mo", 0.1036, 0.1136, 0.0558], ["Se", 0.7703, 0.7796, 0.9921], ["Se", 0.7673, 0.7773, 0.1178], ["Mo", 0.2708, 0.447, 0.0559], ["Se", 0.9383, 0.114, 0.9929], ["Se", 0.9371, 0.1129, 0.1191], ["Mo", 0.4376, 0.7788, 0.0548], ["Se", 0.1025, 0.4511, 0.9954], ["Se", 0.104, 0.4471, 0.1194], ["Mo", 0.4396, 0.2796, 0.0566], ["Se", 0.1038, 0.9467, 0.9924], ["Se", 0.1057, 0.9472, 0.1177], ["Mo", 0.6028, 0.6113, 0.0546], ["Se", 0.274, 0.2787, 0.9944], ["Se", 0.271, 0.2804, 0.1185], ["Mo", 0.7717, 0.9465, 0.0555], ["Se", 0.4358, 0.6114, 0.9917], ["Se", 0.4382, 0.6132, 0.1183], ["Mo", 0.6049, 0.1133, 0.055], ["Se", 0.2702, 0.7793, 0.9923], ["Se", 0.2731, 0.7804, 0.1183], ["Mo", 0.7704, 0.4465, 0.0557], ["Se", 0.4385, 0.1139, 0.9923], ["Se", 0.4393, 0.1128, 0.1185], ["Mo", 0.9361, 0.7798, 0.0556], ["Se", 0.6037, 0.4446, 0.9923], ["Se", 0.6047, 0.4476, 0.1191], ["Mo", 0.937, 0.2795, 0.0561], ["Se", 0.6051, 0.9464, 0.992], ["Se", 0.6044, 0.9464, 0.1176], ["O", 0.8439, 0.8171, 0.7509], ["O", 0.4609, 0.6426, 0.8344], ["La", 0.1496, 0.622, 0.7113], ["O", 0.3832, 0.7204, 0.4708], ["La", 0.8229, 0.3207, 0.4363], ["La", 0.7761, 0.2885, 0.6968], ["La", 0.0145, 0.7093, 0.8256], ["N", 0.4806, 0.3035, 0.3312], ["O", 0.9287, 0.9287, 0.2078], ["O", 0.9171, 0.1694, 0.4222], ["N", 0.4304, 0.946, 0.3333], ["N", 0.3091, 0.021, 0.6543], ["La", 0.7, 0.7651, 0.8202], ["Y", 0.3689, 0.7343, 0.571], ["N", 0.0988, 0.6715, 0.2902], ["La", 0.4423, 0.5854, 0.6786], ["O", 0.4729, 0.9491, 0.5805], ["O", 0.8469, 0.5606, 0.3815], ["O", 0.0157, 0.0594, 0.6732], ["La", 0.5151, 0.7052, 0.3745], ["O", 0.1228, 0.2494, 0.8058], ["La", 0.4297, 0.945, 0.4276], ["N", 0.9362, 0.8706, 0.4083], ["N", 0.4505, 0.5834, 0.57], ["N", 0.8322, 0.9833, 0.8613], ["O", 0.609, 0.1837, 0.406], ["O", 0.9322, 0.793, 0.5255], ["Y", 0.4394, 0.5572, 0.4821], ["La", 0.0402, 0.7921, 0.2323], ["La", 0.8026, 0.6401, 0.6924], ["N", 0.0958, 0.9401, 0.3045], ["La", 0.7001, 0.0874, 0.574], ["O", 0.3209, 0.6011, 0.3178], ["O", 0.8743, 0.1866, 0.7447], ["Y", 0.4073, 0.8013, 0.8073], ["O", 0.142, 0.0988, 0.5418], ["La", 0.9655, 0.9586, 0.5902], ["Y", 0.6727, 0.708, 0.5745], ["O", 0.7202, 0.2359, 0.5133], ["La", 0.3084, 0.0151, 0.5677], ["O", 0.6237, 0.9325, 0.4063], ["O", 0.4799, 0.9892, 0.8437], ["O", 0.1937, 0.1519, 0.4092], ["La", 0.7244, 0.7913, 0.258], ["O", 0.1721, 0.8039, 0.4228], ["La", 0.3357, 0.0842, 0.2957], ["N", 0.3398, 0.7152, 0.6561], ["O", 0.2993, 0.9209, 0.225], ["La", 0.1269, 0.2564, 0.7213], ["Y", 0.1448, 0.3177, 0.4185], ["La", 0.1204, 0.9668, 0.4641], ["O", 0.8121, 0.3188, 0.3161], ["La", 0.359, 0.412, 0.3063], ["O", 0.6379, 0.7119, 0.4533], ["N", 0.1337, 0.3104, 0.9063], ["O", 0.1925, 0.7461, 0.5462], ["Y", 0.0365, 0.7593, 0.3576], ["La", 0.0802, 0.0945, 0.8612], ["O", 0.5162, 0.8005, 0.2351], ["O", 0.2496, 0.4972, 0.7406], ["La", 0.447, 0.2733, 0.4198], ["Y", 0.3661, 0.0667, 0.8013], ["O", 0.7973, 0.9672, 0.3136], ["La", 0.634, 0.3612, 0.5528], ["O", 0.7001, 0.0728, 0.6604], ["O", 0.4112, 0.2554, 0.5801], ["La", 0.1469, 0.6142, 0.4675], ["N", 0.6142, 0.8958, 0.7706], ["O", 0.1404, 0.9422, 0.8257], ["La", 0.7089, 0.0967, 0.8145], ["La", 0.458, 0.9481, 0.6794], ["O", 0.5743, 0.4887, 0.7224], ["La", 0.7853, 0.957, 0.7047], ["O", 0.3163, 0.247, 0.2386], ["O", 0.8169, 0.6517, 0.2533], ["La", 0.6769, 0.0849, 0.3356], ["Y", 0.0054, 0.0445, 0.3477], ["O", 0.2963, 0.3579, 0.6565], ["O", 0.9909, 0.7989, 0.6396], ["O", 0.3794, 0.235, 0.8559], ["La", 0.0482, 0.4484, 0.3156], ["O", 0.7726, 0.5873, 0.8276], ["O", 0.3637, 0.0742, 0.475], ["La", 0.5788, 0.4043, 0.8009], ["La", 0.4385, 0.2553, 0.6745], ["O", 0.9092, 0.5238, 0.4972], ["La", 0.24, 0.4732, 0.8313], ["O", 0.5939, 0.6159, 0.3159], ["O", 0.3761, 0.4603, 0.4035], ["O", 0.1732, 0.6325, 0.8195], ["O", 0.0599, 0.4567, 0.4025], ["O", 0.6313, 0.2603, 0.6318], ["O", 0.5709, 0.4477, 0.4812], ["O", 0.7425, 0.5661, 0.5968], ["O", 0.3096, 0.8781, 0.7525], ["O", 0.2789, 0.1607, 0.7435], ["O", 0.6824, 0.7461, 0.6551], ["La", 0.1248, 0.9365, 0.7111], ["N", 0.5917, 0.2267, 0.7637], ["La", 0.2642, 0.3314, 0.57], ["O", 0.2104, 0.421, 0.4944], ["La", 0.714, 0.4661, 0.3102], ["O", 0.9518, 0.5, 0.6612], ["La", 0.9739, 0.635, 0.5806], ["La", 0.7924, 0.9494, 0.4577], ["O", 0.0054, 0.6964, 0.7428], ["N", 0.766, 0.9324, 0.5514], ["O", 0.1235, 0.2848, 0.3315], ["La", 0.8024, 0.6431, 0.4552], ["Y", 0.3293, 0.7747, 0.2806], ["H", 0.9808, 0.0202, 0.2198], ["H", 0.2464, 0.2218, 0.2138], ["H", 0.5335, 0.8579, 0.206], ["H", 0.351, 0.9619, 0.1948], ["H", 0.045, 0.3097, 0.9112], ["H", 0.1965, 0.3764, 0.9326], ["H", 0.7978, 0.9763, 0.898], ["H", 0.4038, 0.2362, 0.891]]}, "definitions": "The barrier for holes is the channel's valence edge less the insulator's, and that for electrons is the insulator's conduction edge less the channel's. By our own rule, the glass's valence edge passes over one filled level for every 20 anions, which in oxides usually puts it 0.2 to 0.7 eV under the highest, and with nitrogen can put it further. Its conduction edge passes over up to as many empty levels that are spread over fewer than ten atoms.", "notes_on_the_results": {"why_null": "Most of this design's stacks have no gap, so charge can cross their interfaces and pin the line-up. The mean barriers are left null, as are those of each stack with no gap."}, "run_times": ["r²SCAN and HSE06 on the channel in our DFT code, 2 runs (3 to 12 atoms): 10 to 58 s each on 16 vCPUs (AMD EPYC).", "melt, quench and vibrations of the glass with PET-MAD, 6 runs (92 atoms): 670 to 2,050 s each on 4 vCPUs (AMD EPYC, Intel Xeon).", "r²SCAN relaxation of the glass in our DFT code, 6 runs (92 atoms): 387 to 1,083 s each on 16 vCPUs (AMD EPYC, Intel Xeon).", "levels of the glass in our DFT code, once with HSE06 and twice with dielectric-dependent PBE0, 6 runs (92 atoms): 293 to 588 s each on 16 vCPUs (AMD EPYC, Intel Xeon).", "melt and quench of the film with PET-MAD, 16 runs (118 atoms): 1,355 to 2,340 s each on 4 vCPUs (AMD EPYC).", "relaxation of the sheet on the film with PET-MAD and D3, 16 runs (154 atoms): 227 to 676 s each on 4 vCPUs (AMD EPYC, Intel Xeon).", "r²SCAN+rVV10 relaxation of the stack in our DFT code, 16 runs (154 atoms): 108 to 465 s each on 16 vCPUs (AMD EPYC, Intel Xeon)."]}